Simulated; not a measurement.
{"formula": "AgIO4", "space_group": "I4_1/a", "property": "effective masses", "method": {"name": "r²SCAN without spin–orbit coupling or phonons, as the bare bands' conductivity masses, averaged over each edge's carriers at 300 K", "program": "The DFT code and BoltzTraP2 26.3.1"}, "notes": ["A carrier's mass is the harmonic mean over directions.", "The distance to the next band is the least at one k-point, among the states within 0.1 eV of the edge.", "Spin–orbit coupling on its heavy atoms can change the masses markedly.", "Coordinates of k are in the reciprocal axes of the conventional cell.", "The remaining notes are on the crystal's structure and ground state.", "A real form can lie above another if it is made at high pressure or temperature. DFT can also misrank two forms, as r²SCAN puts rutile above anatase, and hcp Co above bcc.", "r²SCAN puts Cu's and Ag's filled d levels too high, so such a compound's gap is typically 0.8 to 1.5 eV too narrow, and can close."], "caution": "Some of these results are doubtful; see the notes after them.", "structure": {"origin_choice": 2, "cell": {"a": 5.359, "c": 11.878}, "sites": [["Ag", "4a", 0, 0.25, 0.125], ["I", "4b", 0, 0.25, 0.625], ["O", "16f", 0.1499, 0.0125, 0.7071]], "relaxed_in": "r²SCAN", "starting_structure": "a calculated one from the Materials Project"}, "values": {"electron_mass_mₑ": 0.38, "electron_masses_by_direction_mₑ": {"in the ab plane": 0.37, "along c": 0.4}, "electron_density_of_states_mass_mₑ": 0.37, "effective_density_of_conduction_states_at_300_K_per_cm3": 5.6e+18, "conduction_bottom_at": "Γ", "distance_to_the_next_conduction_band_eV": 2.23, "hole_mass_mₑ": 3.6, "hole_masses_by_direction_mₑ": {"in the ab plane": 2.7, "along c": 10}, "hole_density_of_states_mass_mₑ": 9.5, "effective_density_of_valence_states_at_300_K_per_cm3": 7.4e+20, "valence_top_at": "near k = (0.44, 0.08, 0)", "distance_to_the_next_valence_band_eV": 0.06}, "ground_state": {"method": "r²SCAN", "program": "dft", "energy_above_hull_meV_per_atom": 147, "magnetic_order": "none"}, "notes_on_the_results": {"notes": ["The gap of these bands, 0.45 eV, is well under HSE06's with spin–orbit coupling, 1.62, so their edges may be other states than the real ones, or have other shapes.", "The remaining notes are on the crystal's structure and ground state.", "Another structure of this formula, one built by analogy with a form of CuIO₄, in space group Pnma, lies 28 meV per atom below the crystal."], "on_the_method": {"known_error": "We have no test on bands as narrow as its holes', whose masses depend strongly on the functional, and whose real carriers often hop as small polarons."}}, "run_times": {"this_property": ["r²SCAN single point with band energies, 3 runs (12 atoms, 128 k-points): from 6 s (bands at 1 k-point) to 16 s (bands at 67 k-points) on 4 vCPUs (AMD EPYC), summing to 30 s.", "r²SCAN single point with band energies, 4 runs (12 atoms, 128 k-points): from 10 s (bands at 170 k-points) to 15 s (bands at 320 k-points) on 16 vCPUs (AMD EPYC), summing to 50 s.", "BoltzTraP2, band interpolation and Boltzmann transport (12 atoms, 6 bands, 512 irreducible k-points): 24 s on 4 vCPUs (AMD EPYC).", "Together these used 17 vCPU-minutes."]}}